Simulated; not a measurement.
{"formula": "Ti2Fe2CoIrGa2", "space_group": "P-4m2", "property": "Bader charges", "method": {"name": "r²SCAN, with Bader's analysis of the density", "program": "our DFT code", "known_error": "In our tests on over 100 crystals, our DFT code's and VASP's mean charges of an element differed by 0.01 e in the median, and by about 0.3 e at most, in perchlorates, where our DFT code's match a calculation with all the electrons."}, "notes": ["Sites are numbered by element in the order of the structure's list, and are given only where an element's atoms differ by 0.05 e or more.", "A Bader charge is not an oxidation state: in a salt it's usually smaller, and in an alloy it also counts how the atoms share the space.", "Our own script averages the atoms' charges, and gives any maximum of the density on a bond between two like atoms of a non-metal or metalloid to those atoms.", "Electrons between the atoms, as in an electride, count as an atom's unless the density has a maximum there.", "The values leave out spin–orbit coupling.", "The remaining notes are on the crystal's structure and ground state.", "r²SCAN puts the magnetic metals Cr, Fe and Co too low in energy beside many of their compounds, so one that has been made can seem unstable, most of all where that element is among its competing phases."], "caution": "The crystal's structure or ground state is in some doubt; see the notes after the results.", "structure": {"cell": {"a": 4.144, "c": 5.874}, "sites": [["Ti", "2g", 0, 0.5, 0.2433], ["Fe", "1a", 0, 0, 0], ["Fe", "1c", 0.5, 0.5, 0.5], ["Co", "1b", 0.5, 0.5, 0], ["Ir", "1d", 0, 0, 0.5], ["Ga", "2g", 0, 0.5, 0.7595]], "relaxed_in": "r²SCAN", "starting_structure": "a calculated one from the Open Quantum Materials Database"}, "values": {"mean_charges_e": {"Ti": 1.42, "Fe": -0.36, "Co": -0.81, "Ir": -1.65, "Ga": 0.18}, "charges_of_unlike_sites_e": {"Fe1": -0.45, "Fe2": -0.28}, "mean_basin_volumes_Å3": {"Ti": 8.9, "Fe": 12.7, "Co": 13.9, "Ir": 19.8, "Ga": 12.0}}, "ground_state": {"method": "r²SCAN", "program": "our DFT code", "energy_above_hull_meV_per_atom": 60, "magnetic_order": "antiferromagnetic"}, "notes_on_the_results": {"notes": ["The remaining notes are on the crystal's structure and ground state.", "DFT often gives a metal weak moments that the real one lacks, so this one's may not be real."]}, "run_times": {"this_property": ["Our DFT code, r²SCAN single point with Bader charges (16 atoms, 432 k-points, spin-polarised): 2.6 min on 16 vCPUs (AMD EPYC)."]}}